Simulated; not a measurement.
{"formula": "Mn2FeO4", "space_group": "C2/m", "property": "magnetic moments under pressure", "method": {"name": "r²SCAN+U (U = 1.7 eV on Mn and 2.5 eV on Fe), from cells of slightly less and more volume with the shape and atoms relaxed, at 0 K", "program": "dft", "known_error": "In our tests of r²SCAN on three strongly magnetic metals, the net moment's fall with pressure was within 12% of the measured one in two of them, but three times too small in YFe₂, and in 29 crystals whose d ln m/d ln V was 1 or more, another meta-GGA found no magnetic order in half, and typically differed by a factor of two in the rest."}, "notes": ["The remaining notes are on the crystal's structure and ground state.", "r²SCAN+U can choose the wrong magnetic order, or give one to a crystal that really has none."], "caution": "Some of these results are doubtful; see the notes after them.", "structure": {"cell": {"a": 10.616, "b": 5.868, "c": 5.912, "beta": 123.25}, "sites": [["Mn", "2a", 0, 0, 0], ["Mn", "2c", 0, 0, 0.5], ["Mn", "4e", 0.25, 0.25, 0], ["Fe", "4i", 0.3744, 0, 0.6138], ["O", "4i", 0.2425, 0, 0.2281], ["O", "4i", 0.2537, 0, 0.7666], ["O", "8j", 0.0016, 0.2349, 0.7336]], "relaxed_in": "r²SCAN+U (U = 1.7 eV on Mn and 2.5 eV on Fe)", "starting_structure": "a calculated one from the Materials Project"}, "values": {"log_moment_slope_with_log_volume": 0.27, "hydrostatic_bulk_modulus_GPa": 166}, "ground_state": {"method": "r²SCAN+U", "program": "dft", "energy_above_hull_meV_per_atom": 37, "magnetic_order": "ferrimagnetic", "kind_of_order_is_decided_in_this_method": false}, "notes_on_the_results": {"notes": ["With 2% less and more volume (steps of 0.02 in ln V), and the shape and atoms relaxed, in the same magnetic order, the pressure changes by +3.47 and −3.15 GPa, which is a bulk modulus of 166 GPa. Each 1% of volume changes a by 0.40%, b by 0.27% and c by 0.26%, and the angles too.", "The integral of the spin density's size, which is 1.86 μB per atom, changes by −0.55% when squeezed and by +0.54% when stretched, so d ln m/d ln V is 0.27. The net moment doesn't change.", "Its elastic constants didn't settle whether the structure is mechanically stable, and these results are for it with its symmetry kept.", "The remaining notes are on the crystal's structure and ground state.", "The crystal's relaxation began in space group Cm with 14 atoms in the primitive cell, and ended within 0.03 Å of the higher symmetry of space group C2/m.", "Another structure of this formula, one from the Materials Project in space group Imma, lies 18 meV per atom below the crystal.", "The crystal comes out as a metal with its U, which suits insulators: a U favours moments, and an order of charges or orbitals that would open a gap can be missed."]}, "run_times": {"this_property": ["r²SCAN+U relaxation in a fixed cell, 7 runs (14 atoms, 576 k-points, spin-polarised): from 49 s to 2.2 min (both of those: 5 steps) on 16 vCPUs, summing to 11 min."]}}